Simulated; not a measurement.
{"formula": "Cs3CeBi2S6", "space_group": "C2/m", "property": "refractive index and optical absorption", "method": {"name": "r²SCAN+rVV10 by independent particles, moved to HSE06's gap, without excitons, local fields, phonons or spin–orbit coupling", "program": "dft", "known_error": "In our test on PbTe, whose gap spin–orbit coupling nearly closes, this method falsely made it a solar cell of 28% efficiency."}, "notes": ["Spin–orbit coupling, which is left out, splits a partly filled f shell, and may change the gap and this spectrum markedly.", "The onsets share the error of HSE06's gap. We have no test on such magnets, and in our tests on 44 magnetic insulators of 3d metals HSE06 missed the measured gap by 0.7 eV on average.", "Coordinates of k are in the reciprocal axes of the conventional cell.", "The remaining notes are on the crystal's structure and ground state.", "r²SCAN leaves the 4f electron of trivalent Ce at the Fermi level, which can make an insulator a metal. A partly filled 4f shell has several states in r²SCAN, and a calculation can end in one that is up to 0.1 eV per atom above the lowest.", "The ground state's two gaps alone don't show whether spin–orbit coupling has inverted the bands.", "With spin–orbit coupling a gap in r²SCAN+rVV10 is usually too narrow, unless the bands are inverted, so it needn't be nearer the real one than the gap without.", "r²SCAN+rVV10 can choose the wrong magnetic order, or give one to a crystal that really has none."], "caution": "Some of these results are doubtful; see the notes after them.", "values": {"refractive_index_at_long_wavelengths": 2.28, "electronic_permittivity": 5.19, "refractive_index_at_589_nm": 2.37, "refractive_index_at_589_nm_by_polarisation": {"perpendicular to the ab plane": 2.27, "along b": 2.41, "along a": 2.41}, "birefringence_at_long_wavelengths": 0.122, "birefringence_at_589_nm": 0.144, "abbe_number": 20, "onset_of_direct_absorption_at_1_per_μm_eV": 4.75, "onset_above_band_gap_eV": 1.91, "onset_of_direct_absorption_at_10_per_μm_eV": 4.95, "direct_absorption_at_589_nm_per_μm": 0, "efficiency_of_an_ideal_solar_cell_0.5_μm_thick_by_direct_absorption_percent": 1.9}, "structure": {"cell": {"a": 7.263, "b": 12.58, "c": 8.389, "beta": 106.77}, "sites": [["Cs", "2a", 0, 0, 0], ["Cs", "4g", 0, 0.3328, 0], ["Ce", "2d", 0, 0.5, 0.5], ["Bi", "4h", 0, 0.1666, 0.5], ["S", "4i", 0.2277, 0, 0.6901], ["S", "8j", 0.2312, 0.3322, 0.6901]], "relaxed_in": "r²SCAN+rVV10", "starting_structure": "a calculated one from the Alexandria database"}, "ground_state": {"method": "r²SCAN+rVV10", "program": "dft", "energy_above_hull_meV_per_atom": 0, "magnetic_order": "ferromagnetic", "kind_of_order_is_decided_in_this_method": false}, "notes_on_the_results": {"notes": ["Spin–orbit coupling takes much of r²SCAN+rVV10's gap, so this spectrum, which lacks it, may be far from the real one.", "Every transition is moved up by 1.97 eV, which makes the least direct gap 2.85 eV, as in HSE06. That is also its band gap, to within 0.02 eV.", "The transition across r²SCAN+rVV10's least direct gap, at the zone-boundary point k = (0, 0, 0.5), is forbidden or nearly so: its Kane energy 2|p|²/m is under 0.01 eV. The first transition at that point whose mean Kane energy is 1 eV or more lies 2.09 eV higher.", "Direct absorption that is under 1 per μm, but can still matter in a thick piece, begins at the least direct gap of 2.85 eV.", "Some polarisation reaches 1 per μm at 3.09 eV, but from 3.41 to 4.74 eV none does, and only at 4.80 eV do they all. The first polarisation lies along b and the last nearly perpendicular to the ab plane, 90° apart. In between, the strongest absorption falls back to 0.20 per μm, at 3.19 eV.", "Up to 10 eV, the mean ε₂, smoothed by 0.1 eV, has peaks of 15 at 5.8 eV, 13 at 6.5 eV and 5.6 at 9.0 eV.", "Sunlight (AM1.5G) offers 2.8 mA/cm² above the band gap of 2.84 eV, of which a film 500 nm thick on a mirror, with no reflection at its front, absorbs 0.8. With only the radiative loss of a perfect absorber with that gap, a film's efficiency would be 1.9%. That is as uncertain as the absorption near the edge.", "The shift exceeds the gap that it corrects, so the strength of the absorption near the edge is uncertain. Where that absorption is strong, the index is uncertain too, even at long wavelengths. In a magnet one shift for all transitions is crude, and those within an ion's own shell, which colour many such crystals, are missing. With Bi, spin–orbit coupling could lower the edge by anything from almost nothing to about 1.2 eV, and no value from this spectrum is corrected for that. If p, d or f levels of Bi form a band edge, spin–orbit coupling mixes them, which can brighten a weak or forbidden transition, though not one that parity forbids, and can shrink the spread between polarisations. r²SCAN+rVV10 misplaces the f levels of Ce, so the transitions from or to them are unreliable.", "A weaker band lies below the main absorption, and the onset at 1 per μm may be either's.", "The remaining notes are on the crystal's structure and ground state.", "The magnetic order is undecided, since the lowest states are too close to rank with confidence. The spins lie 7.3 Å or more apart and hardly couple, so they would be paramagnetic at all but the lowest temperatures.", "Beside the open 4f shell of trivalent Ce, the gap in r²SCAN+rVV10 usually opens at the 4f levels, and one of this size was typically a third of HSE06's in our tests."]}, "run_times": {"this_property": ["HSE06 single point with band energies (12 atoms, 3×3×3 k-mesh, bands at 6 k-points, spin-polarised): 4.7 min on 16 vCPUs (Intel Xeon).", "r²SCAN+rVV10 single point with independent-particle optics, 2 runs (12 atoms, 144 k-points, spin-polarised): 2.5 min (1 k-point for the optics, 32 empty bands) and 9.5 min (77 empty bands, k·p interpolation between the k-points) on 16 vCPUs (Intel Xeon).", "Together these used 4.4 vCPU-hours."]}}